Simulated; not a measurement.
{"material": "amorphous SiO₂/largely crystalline HfO₂ with an oxide layer of 75% Ti and 25% V", "family": "dipole layers between amorphous silica and largely crystalline hafnia", "design": {"dopant": "V", "codopant": "Ti", "share": 75}, "added_cations_1e14_per_cm2": {"Ti": 5.44, "V": 1.81}, "method": "Learned potentials made this structure. NEP89 quenched the two films, and PET-MAD relaxed them, and then, with every mass set to 25 u, melted the middle of the stack at 5000 K, held it at 3200 K for 4.5 ps, cooled it to 1400 K in 9 ps and then to 100 K, and relaxed it. r²SCAN at 500 eV (PAW, Γ point, dipole correction) then relaxed it for up to 12 steps, towards 0.12 eV/Å. Atoms tagged 0 stayed where the potentials put them, and those tagged 2 moved as one body. The undoped stacks' and crystalline oxides' values were calculated beforehand in the DFT code, with the same PAW files. A threshold shift is the vacuum step of a blank, which is the same stack with a layer of HfO₂, less this stack's.", "check_against_measurements": "This method missed its check: for six elements, differences between mean shifts were 0.32 V off, where 0.25 was allowed and predicting no change gives 0.44. That supports a large change's direction, and not its size. The other quantities are unchecked. Measured with Ti alone, in other stacks: about +0.25 V for 1 nm of its oxide (Maeng et al., Applied Physics Letters 96, 082905, 2010). No measured shift was compared for V.", "limits": "There is no silicon channel, gate metal or fixed charge, and the layer was put at the interface by hand. The potentials have no explicit long-range electrostatics. PET-MAD's energies favour large dipoles more than r²SCAN's do, so it probably exaggerates differences between layers. The slab's free faces can set its gap. The melt's height is fixed by an assumed volume for each oxide, which the added thickness mostly repeats.", "note": "This is one small glass. Its step scatters from glass to glass by 0.6 to 1.2 V, depending on the layer, so only the mean of many is a prediction. A state's shares are as the DFT code divides it among the atoms, and another division would give other shares.", "zero_of_the_shifts": "The blank only adds HfO₂ to HfO₂, which should shift nothing, yet its vacuum step lies 0.26 ± 0.05 V from that of the stack with no layer, for an unknown cause. So the zero of these shifts is unsure by about that much, and those from the blank were mostly more negative than the measured ones. This layer's mean shift is negative from the blank and positive from the stack with no layer, so the calculation doesn't show which way it moves a threshold.", "threshold_shift_of_all_cells_V": {"mean": -0.18, "standard_error": 0.066, "cells": 126, "mean_from_the_stack_with_no_layer": 0.095}, "r2SCAN": {"vacuum_step_hafnia_less_silica_eV": -0.466, "slab_gap_eV": 1.399, "highest_filled_state_shares": {"Si": 0.0, "O": 0.95, "Hf": 0.05, "V": 0.0, "Ti": 0.0}, "lowest_empty_state_shares": {"Si": 0.01, "O": 0.28, "Hf": 0.0, "V": 0.69, "Ti": 0.02}, "threshold_shift_V": -0.386, "largest_force_left_eV_per_angstrom": 0.104, "dopants": {"Ti": {"effective_coordination_number": 4.02, "oxygen_bond_angstrom": 1.842, "share_of_its_oxygens_on_Si": 0.25, "share_of_its_oxygens_on_Hf": 0.58}, "V": {"effective_coordination_number": 3.86, "oxygen_bond_angstrom": 1.705, "share_of_its_oxygens_on_Si": 0.29, "share_of_its_oxygens_on_Hf": 0.14}}, "Si_O_Si_bridges": 44, "oxygens_on_one_Si": 8, "O_O_bonds": 0}, "structure_from_the_learned_potentials": {"cell_angstrom": [10.5, 10.5, 29.0], "elements": "Si O Si O O O O O O Si O O O O Si Si O Si O Si O O O O Si O Si Si O O Si O O Si Si Si O O O Si O Si O O O Si Si Si Si O O O O O O O O O O O Si Si O O Si O O Si O O O O O O O Hf Hf O O Hf O O O Hf O O Hf O Hf O O Hf O Hf O O Hf Hf O O Hf O O Hf O O O O Hf Hf Hf O O O O O Hf O Hf O O O O O O O O Hf Hf O O O Hf Hf Hf O O O O O O Hf Hf O O O V O Ti Ti O O Ti O V Ti Ti O Ti O O O O O O O O O O", "tags": "0001010000110101000111100111100111110110010100100001100100011101111000111121211111212121212121111122121121212222111221222221121112212212122212221111111111111111111111111", "positions_angstrom": [[9.522, 5.212, 6.328], [1.116, 10.161, 7.539], [8.882, 2.516, 6.321], [1.498, 9.759, 11.653], [2.77, 6.05, 5.496], [3.954, 3.868, 12.036], [8.828, 3.955, 5.544], [6.67, 3.954, 8.894], [2.35, 8.626, 5.614], [1.227, 9.735, 5.949], [0.43, 7.402, 12.342], [9.324, 5.296, 12.485], [7.623, 1.512, 6.054], [4.595, 8.338, 9.916], [9.323, 7.994, 6.268], [3.355, 4.467, 9.077], [2.025, 3.406, 5.233], [4.542, 7.228, 8.779], [2.175, 1.933, 7.284], [2.643, 0.303, 11.139], [8.704, 1.294, 10.317], [0.541, 1.769, 9.318], [2.416, 1.76, 11.706], [5.944, 7.46, 7.96], [6.15, 8.318, 6.58], [4.046, 10.165, 11.654], [9.477, 6.794, 11.898], [10.229, 7.941, 9.344], [2.722, 0.355, 9.509], [8.635, 5.38, 7.696], [1.447, 2.0, 5.827], [7.352, 9.546, 10.548], [6.037, 2.547, 10.928], [7.259, 8.978, 12.07], [10.139, 3.942, 12.949], [9.861, 2.438, 10.236], [1.71, 0.561, 5.106], [4.194, 3.095, 9.24], [5.767, 8.33, 12.286], [3.375, 7.465, 6.064], [9.518, 6.581, 5.486], [5.338, 3.077, 12.309], [7.717, 8.217, 6.16], [4.304, 5.758, 9.412], [3.365, 7.484, 7.689], [2.111, 4.739, 6.209], [1.57, 8.136, 11.47], [8.258, 4.146, 8.671], [6.875, 0.624, 7.22], [3.033, 4.495, 7.505], [9.944, 7.774, 7.774], [5.555, 9.848, 14.785], [10.455, 2.832, 11.712], [5.924, 9.937, 6.673], [8.842, 2.826, 7.919], [9.802, 9.451, 9.757], [4.935, 7.755, 5.609], [0.576, 4.932, 6.708], [10.242, 9.147, 5.58], [1.268, 7.795, 9.887], [8.466, 10.336, 9.654], [5.738, 2.707, 9.321], [5.98, 1.523, 8.213], [9.382, 6.873, 10.26], [4.388, 8.596, 11.477], [9.162, 3.918, 9.988], [8.315, 7.814, 12.439], [1.67, 0.915, 8.436], [10.326, 1.927, 5.949], [8.086, 10.448, 8.066], [2.099, 4.364, 10.104], [3.088, 7.703, 11.916], [3.489, 6.554, 18.306], [1.95, 1.347, 14.509], [1.5, 4.664, 23.89], [1.313, 0.051, 18.788], [8.505, 6.109, 22.359], [10.223, 1.419, 18.354], [0.332, 9.07, 15.421], [10.235, 7.826, 19.742], [2.97, 4.082, 17.645], [1.367, 1.398, 20.23], [6.748, 2.273, 21.884], [10.198, 2.65, 19.843], [1.494, 2.22, 23.827], [4.762, 6.779, 14.843], [3.249, 3.516, 23.466], [0.109, 4.369, 18.825], [6.75, 3.523, 23.47], [5.081, 8.634, 19.833], [5.003, 9.914, 23.886], [1.667, 5.533, 18.06], [10.247, 7.516, 21.869], [3.036, 7.978, 19.765], [5.624, 4.456, 16.312], [1.309, 9.074, 20.257], [5.165, 10.22, 18.545], [2.511, 2.641, 16.125], [6.753, 10.243, 22.073], [8.506, 9.921, 23.884], [5.034, 5.336, 18.374], [3.253, 4.987, 22.074], [4.654, 8.66, 16.912], [8.572, 0.037, 18.241], [10.25, 10.242, 22.062], [3.491, 3.893, 14.832], [3.248, 2.266, 21.878], [8.46, 1.112, 20.131], [5.003, 0.857, 22.364], [10.253, 8.77, 23.452], [1.501, 0.854, 22.351], [10.242, 2.27, 21.872], [6.926, 9.24, 18.165], [5.21, 6.043, 20.217], [8.565, 6.335, 20.208], [8.501, 2.228, 23.836], [5.003, 6.105, 22.363], [3.214, 9.848, 18.798], [3.255, 8.768, 23.456], [6.763, 7.521, 21.877], [3.257, 7.514, 21.874], [3.255, 10.239, 22.066], [4.997, 4.666, 23.894], [1.487, 6.389, 20.129], [6.841, 6.244, 18.172], [1.503, 7.473, 23.822], [5.263, 0.934, 20.155], [8.61, 5.114, 18.427], [6.925, 7.714, 19.718], [8.513, 7.477, 23.834], [6.752, 4.993, 22.08], [8.329, 3.66, 19.827], [8.501, 0.861, 22.358], [1.502, 6.1, 22.355], [6.774, 2.304, 19.869], [4.996, 2.223, 23.84], [1.997, 0.636, 16.905], [5.008, 7.474, 23.832], [8.502, 4.671, 23.891], [10.252, 4.987, 22.07], [9.598, 6.836, 17.912], [6.758, 8.771, 23.462], [10.249, 3.517, 23.462], [1.504, 9.914, 23.877], [8.278, 3.67, 16.977], [9.383, 3.184, 14.14], [4.521, 8.448, 15.312], [8.951, 0.862, 16.326], [2.188, 3.547, 11.772], [1.689, 10.307, 15.304], [5.712, 3.472, 18.651], [6.815, 1.818, 15.205], [9.388, 2.577, 15.936], [4.483, 1.772, 16.758], [6.31, 0.69, 14.066], [4.926, 4.875, 14.676], [6.01, 2.623, 16.856], [5.215, 1.631, 13.125], [0.326, 7.743, 16.718], [0.6, 3.076, 16.293], [6.028, 4.118, 13.362], [1.509, 7.811, 18.077], [1.007, 6.143, 16.257], [10.198, 9.365, 18.105], [1.217, 4.354, 13.108], [7.45, 10.315, 13.033], [8.558, 8.912, 19.978], [6.78, 1.279, 18.022], [3.006, 9.026, 14.831]]}, "structure_after_r2SCAN": {"cell_angstrom": [10.5, 10.5, 29.0], "elements": "Si O Si O O O O O O Si O O O O Si Si O Si O Si O O O O Si O Si Si O O Si O O Si Si Si O O O Si O Si O O O Si Si Si Si O O O O O O O O O O O Si Si O O Si O O Si O O O O O O O Hf Hf O O Hf O O O Hf O O Hf O Hf O O Hf O Hf O O Hf Hf O O Hf O O Hf O O O O Hf Hf Hf O O O O O Hf O Hf O O O O O O O O Hf Hf O O O Hf Hf Hf O O O O O O Hf Hf O O O V O Ti Ti O O Ti O V Ti Ti O Ti O O O O O O O O O O", "tags": "0001010000110101000111100111100111110110010100100001100100011101111000111121211111212121212121111122121121212222111221222221121112212212122212221111111111111111111111111", "positions_angstrom": [[9.522, 5.212, 6.328], [1.116, 10.161, 7.539], [8.882, 2.516, 6.321], [1.526, 9.738, 11.624], [2.77, 6.05, 5.496], [4.117, 3.684, 12.097], [8.828, 3.955, 5.544], [6.67, 3.954, 8.894], [2.35, 8.626, 5.614], [1.227, 9.735, 5.949], [0.48, 7.389, 12.32], [9.425, 5.278, 12.492], [7.623, 1.512, 6.054], [4.624, 8.322, 9.932], [9.323, 7.994, 6.268], [3.393, 4.465, 9.069], [2.025, 3.406, 5.233], [4.542, 7.228, 8.779], [2.175, 1.933, 7.284], [2.657, 0.296, 11.124], [8.743, 1.278, 10.313], [0.554, 1.783, 9.301], [2.372, 1.741, 11.688], [5.944, 7.46, 7.96], [6.15, 8.318, 6.58], [4.075, 10.193, 11.627], [9.538, 6.767, 11.88], [10.271, 7.936, 9.338], [2.735, 0.356, 9.493], [8.635, 5.38, 7.696], [1.447, 2.0, 5.827], [7.397, 9.494, 10.493], [6.105, 2.408, 10.907], [7.34, 8.953, 12.021], [10.278, 3.941, 12.932], [9.886, 2.44, 10.242], [1.71, 0.561, 5.106], [4.225, 3.095, 9.258], [5.823, 8.407, 12.306], [3.375, 7.465, 6.064], [9.518, 6.581, 5.486], [5.516, 2.914, 12.349], [7.717, 8.217, 6.16], [4.342, 5.752, 9.394], [3.365, 7.484, 7.689], [2.111, 4.739, 6.209], [1.623, 8.123, 11.454], [8.258, 4.146, 8.671], [6.875, 0.624, 7.22], [3.033, 4.495, 7.505], [9.944, 7.774, 7.774], [6.267, 9.719, 15.002], [10.482, 2.833, 11.703], [5.924, 9.937, 6.673], [8.842, 2.826, 7.919], [9.853, 9.452, 9.74], [4.935, 7.755, 5.609], [0.576, 4.932, 6.708], [10.242, 9.147, 5.58], [1.315, 7.782, 9.867], [8.508, 10.327, 9.638], [5.764, 2.686, 9.332], [5.98, 1.523, 8.213], [9.435, 6.856, 10.244], [4.43, 8.625, 11.493], [9.17, 3.912, 9.98], [8.344, 7.751, 12.41], [1.67, 0.915, 8.436], [10.326, 1.927, 5.949], [8.086, 10.448, 8.066], [2.174, 4.383, 10.133], [3.137, 7.716, 11.925], [4.087, 6.161, 18.39], [2.576, 1.085, 14.45], [2.161, 4.311, 23.924], [1.958, -0.348, 18.706], [9.167, 5.756, 22.394], [10.886, 1.03, 18.285], [1.044, 8.855, 15.415], [10.807, 7.53, 19.856], [3.359, 3.62, 17.679], [1.963, 0.966, 20.23], [7.41, 1.921, 21.918], [10.83, 2.186, 19.856], [2.155, 1.868, 23.861], [5.496, 6.65, 14.856], [3.91, 3.164, 23.5], [0.757, 3.909, 18.883], [7.411, 3.17, 23.504], [5.723, 8.283, 19.861], [5.664, 9.562, 23.92], [2.245, 5.172, 18.151], [10.908, 7.163, 21.903], [3.676, 7.71, 19.77], [6.206, 4.279, 16.333], [1.928, 8.726, 20.237], [5.844, 9.896, 18.642], [3.05, 2.433, 16.073], [7.414, 9.89, 22.107], [9.167, 9.568, 23.918], [5.768, 5.104, 18.41], [3.914, 4.634, 22.108], [5.23, 8.42, 16.994], [9.193, -0.192, 18.074], [10.911, 9.89, 22.096], [3.952, 3.865, 14.876], [3.909, 1.913, 21.912], [9.093, 0.794, 20.073], [5.665, 0.505, 22.398], [10.914, 8.417, 23.486], [2.162, 0.502, 22.385], [10.903, 1.917, 21.906], [7.631, 8.922, 18.246], [5.955, 5.717, 20.252], [9.229, 5.978, 20.239], [9.163, 1.875, 23.87], [5.665, 5.753, 22.397], [3.917, 9.705, 18.989], [3.916, 8.416, 23.49], [7.425, 7.169, 21.912], [3.918, 7.162, 21.908], [3.916, 9.886, 22.1], [5.658, 4.314, 23.928], [2.129, 6.134, 20.081], [7.584, 5.968, 18.197], [2.164, 7.12, 23.856], [5.969, 0.608, 20.228], [9.346, 4.787, 18.52], [7.582, 7.399, 19.796], [9.174, 7.125, 23.868], [7.414, 4.641, 22.114], [8.967, 3.332, 19.854], [9.162, 0.509, 22.392], [2.164, 5.748, 22.39], [7.413, 2.009, 19.887], [5.657, 1.871, 23.874], [2.703, 0.424, 16.895], [5.67, 7.121, 23.866], [9.164, 4.319, 23.925], [10.913, 4.635, 22.104], [10.657, 6.353, 18.078], [7.42, 8.418, 23.496], [10.91, 3.165, 23.496], [2.165, 9.562, 23.911], [8.827, 3.38, 17.038], [9.633, 3.189, 14.176], [5.215, 8.283, 15.374], [9.454, 0.62, 16.25], [2.346, 3.533, 11.774], [2.408, 10.073, 15.301], [6.286, 3.19, 18.663], [7.439, 1.743, 15.084], [9.866, 2.376, 15.864], [5.111, 1.694, 16.462], [6.703, 0.614, 14.112], [5.446, 4.742, 14.735], [6.621, 2.436, 16.851], [5.488, 1.498, 13.237], [1.167, 7.571, 16.754], [1.078, 2.787, 16.13], [6.334, 3.967, 13.284], [2.486, 8.057, 17.829], [1.902, 5.977, 16.336], [10.703, 8.943, 18.121], [1.356, 4.353, 13.07], [7.698, 10.295, 12.924], [9.166, 8.542, 20.204], [7.319, 0.993, 17.998], [3.757, 8.846, 14.753]]}, "run_times": ["melt and quench of 2 cells with the learned potential PET-MAD, 64 runs (169 atoms): 1,965 to 6,290 s each on 4 vCPUs (AMD EPYC, Intel Xeon).", "r²SCAN relaxation, 128 runs (169 atoms): 113 to 1,026 s each on 16 vCPUs (AMD EPYC, Intel Xeon).", "HSE06 single point, 4 runs (169 atoms): 698 to 1,092 s each on 16 vCPUs (AMD EPYC, Intel Xeon)."]}